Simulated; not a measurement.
{"subject": "Segregation of W in place of Mo to the coincidence interface of tetragonal MoSi2(110) with Ti-terminated TiN(111)", "series": ["Guests in place of Mo at the coincidence interface of tetragonal MoSi2(110) with Ti-terminated TiN(111), in which the guest changes", "W in place of Mo at the interfaces of MoSi2 (C11b), in which the other material or the faces that meet changes"], "method": "Plane-wave PAW r²SCAN, at a cutoff of 510 eV, with no spin–orbit coupling, zero-point energy or entropy. The periodic cell has 135 sites and one guest for every 0.71 nm² of the interface, 9.0 Å from its images. Its size is fixed, and its second interface, whose atoms are held, is 13.6 Å away across the MoSi2. The learned potential PET-MAD proposed forms at the interface from 38 starts. r²SCAN relaxed 6 of those forms, mostly the likeliest to be lowest. The perfect crystal, in a cell of 81 sites, was searched likewise. Throughout, the perfect crystal included, the guest replaces one Mo atom. It may prefer another sort of site, which isn't compared here. A guest beside a vacancy wasn't tried, and a large one may lie lower there. Nor was it tried on the sites of the TiN or inside that, where it may lie lower. Relaxations ran to 0.015 eV/Å, looser than the program's default, on 6 k-points with a Gaussian smearing of 0.25 eV. Each energy is a single point on 35 k-points, at a smearing of 0.15 eV, with a search for lower electronic states, extrapolated to no smearing. In those the program solves a few k-points and interpolates to the rest, which isn't its default, and the search's trials take a coarser mesh. The other cells' meshes are about as dense. The other methods are such single points on r²SCAN's lowest structures, scaled to their own volume of MoSi2: PBEsol (480 eV, lengths × 0.9978) and RPBE (480 eV, lengths × 1.0101). Neighbours are an element's atoms up to 1.25 times as far as its nearest. A segregation energy is a form's energy less that of the guest's lowest form in the perfect crystal, so a negative one means that the interface binds it. The perfect crystal's lowest form was also relaxed in r²SCAN in a cell of 432 sites. That changes its lowest energy by +0.00 eV in r²SCAN, +0.00 eV in PBEsol and +0.00 eV in RPBE, and the segregation energies count from there. Whether the guest would dissolve or precipitate isn't tested.", "known_errors": "In our tests on 6 cases at interfaces, twice the area moved the lowest segregation energy by 0.04 eV on average (8% of the mean size, and at most 0.11 eV), and the change in the work of separation by 0.07 eV on average (8% of the mean size, and at most 0.18 eV). Harder searches on other potentials found a form over 0.05 eV lower, in the bulk or at the interface, in none of 20 random cases, and on the faces in 4 of 20. None of those tests had a compound wire or SiO2. In MoSi2 and WSi2 a defect's energy can converge slowly with the cell's size. So a weak binding's sign may differ at a lower coverage. ", "lab_check": "Too few measurements could be compared to pass or fail our segregation energies at interfaces. Against the only one, a loosely measured enthalpy at Al's interface with Al₂O₃, r²SCAN bound the guest too weakly, by 57% of the measured size.", "clean_interface": {"method": "r²SCAN", "surface_cells_of_wire_and_partner": [4, 9], "angle_between_their_shortest_lattice_vectors_deg": 0.1, "wire_strain_percent": 0, "partner_principal_strains_percent": [0.9, 0.6], "wire_thickness_A": 13.6, "partner_thickness_A": 9.6, "wire_atoms_in_a_full_layer": 12, "wire_atoms_added_at_the_interface": 0, "wires_outer_layers": [{"atoms": 12, "spacing_from_the_partners_first_layer_A": 2.34}], "pairs_across_the_interface": {"Mo-N": {"shortest_A": 3.6}, "Mo-Ti": {"shortest_A": 2.52, "within_3.77_A": {"pairs_per_nm2": 24.0, "mean_A": 3.26}}, "Si-N": {"shortest_A": 3.49}, "Si-Ti": {"shortest_A": 2.47, "within_3.25_A": {"pairs_per_nm2": 19.8, "mean_A": 2.66}}}, "work_of_separation_J_m2": 4.33, "work_of_parting_one_layer_within_the_wire_J_m2": 3.93, "found_by": "learned potentials' searches over translations and the number of the wire's formula units, with the lowest forms relaxed in r²SCAN. The orientation and termination were chosen, and the interface was kept sharp."}, "in_the_perfect_crystal": [{"form": "in place of Mo", "r²SCAN": {"site_without_the_guest": {"neighbours": "10 Si at a mean 2.60 Å and 4 Mo at a mean 3.20 Å", "Voronoi_volume_A3": 13.3}, "guest_to_neighbours_A": {"Si": [2.61, 2.61, 2.61, 2.61, 2.61, 2.61, 2.61, 2.61, 2.62, 2.62], "Mo": [3.2, 3.2, 3.2, 3.2]}, "guest_Voronoi_volume_A3": 13.3, "largest_move_of_the_host_A": 0.0, "guest_Bader_charge_e": 0.07, "guest_Hirshfeld_moment_muB": 0.0}, "PBEsol": {"guest_Hirshfeld_moment_muB": 0.0}, "RPBE": {"guest_Hirshfeld_moment_muB": 0.0}}], "at_the_interface": [{"form": "in place of Mo, 1.2 Å from the plane", "such_places_per_nm2": 2.82, "r²SCAN": {"site_without_the_guest": {"neighbours": "8 Si at a mean 2.60 Å, 4 Ti at a mean 3.14 Å and 2 Mo at a mean 3.19 Å", "Voronoi_volume_A3": 14.0}, "guest_to_neighbours_A": {"Si": [2.57, 2.57, 2.59, 2.59, 2.61, 2.62, 2.62, 2.64], "Ti": [2.8, 2.81, 3.46, 3.46], "Mo": [3.18, 3.19]}, "guest_Voronoi_volume_A3": 14.1, "largest_move_of_the_host_A": 0.01, "guest_Bader_charge_e": -0.38, "guest_Hirshfeld_moment_muB": 0.0, "segregation_energy_eV": -0.05}, "PBEsol": {"guest_Hirshfeld_moment_muB": 0.0}, "RPBE": {"guest_Hirshfeld_moment_muB": 0.0}}, {"form": "in place of Mo, 1.2 Å from the plane", "such_places_per_nm2": 1.41, "r²SCAN": {"site_without_the_guest": {"neighbours": "8 Si at a mean 2.58 Å, 4 Ti at a mean 3.17 Å and 2 Mo at a mean 3.15 Å", "Voronoi_volume_A3": 14.0}, "guest_to_neighbours_A": {"Si": [2.56, 2.56, 2.58, 2.58, 2.58, 2.59, 2.6, 2.6], "Ti": [2.85, 2.85, 3.48, 3.49], "Mo": [3.15, 3.15]}, "guest_Voronoi_volume_A3": 14.0, "largest_move_of_the_host_A": 0.01, "guest_Bader_charge_e": -0.35, "guest_Hirshfeld_moment_muB": 0.0, "segregation_energy_eV": -0.04}}, {"form": "in place of Mo, 3.4 Å from the plane (the tightest site)", "such_places_per_nm2": 1.41, "r²SCAN": {"site_without_the_guest": {"neighbours": "10 Si at a mean 2.60 Å and 4 Mo at a mean 3.19 Å", "Voronoi_volume_A3": 13.2}, "guest_to_neighbours_A": {"Si": [2.47, 2.59, 2.6, 2.6, 2.6, 2.61, 2.62, 2.62, 2.65, 2.66], "Mo": [3.18, 3.18, 3.19, 3.19]}, "guest_Voronoi_volume_A3": 13.2, "largest_move_of_the_host_A": 0.01, "guest_Bader_charge_e": 0.06, "guest_Hirshfeld_moment_muB": 0.0, "segregation_energy_eV": 0.0}}, {"form": "in place of Mo, 3.5 Å from the plane", "such_places_per_nm2": 1.41, "r²SCAN": {"site_without_the_guest": {"neighbours": "10 Si at a mean 2.60 Å and 4 Mo at a mean 3.19 Å", "Voronoi_volume_A3": 13.2}, "guest_to_neighbours_A": {"Si": [2.45, 2.59, 2.6, 2.6, 2.6, 2.6, 2.63, 2.63, 2.65, 2.67], "Mo": [3.19, 3.19, 3.19, 3.19]}, "guest_Voronoi_volume_A3": 13.2, "largest_move_of_the_host_A": 0.01, "guest_Bader_charge_e": 0.05, "guest_Hirshfeld_moment_muB": 0.0, "segregation_energy_eV": 0.01}}, {"form": "in place of Mo, 3.4 Å from the plane", "such_places_per_nm2": 2.82, "r²SCAN": {"site_without_the_guest": {"neighbours": "10 Si at a mean 2.62 Å and 4 Mo at a mean 3.20 Å", "Voronoi_volume_A3": 13.5}, "guest_to_neighbours_A": {"Si": [2.6, 2.6, 2.61, 2.61, 2.61, 2.61, 2.62, 2.62, 2.66, 2.69], "Mo": [3.15, 3.2, 3.21, 3.23]}, "guest_Voronoi_volume_A3": 13.5, "largest_move_of_the_host_A": 0.01, "guest_Bader_charge_e": 0.11, "guest_Hirshfeld_moment_muB": 0.0, "segregation_energy_eV": 0.01}}, {"form": "in place of Mo, 1.1 Å from the plane (the roomiest site)", "such_places_per_nm2": 1.41, "r²SCAN": {"site_without_the_guest": {"neighbours": "1 Ti at a mean 2.52 Å, 8 Si at a mean 2.64 Å and 2 Mo at a mean 3.20 Å", "Voronoi_volume_A3": 14.4}, "guest_to_neighbours_A": {"Ti": [2.55], "Si": [2.57, 2.58, 2.64, 2.64, 2.64, 2.68, 2.68, 2.68], "Mo": [3.2, 3.2]}, "guest_Voronoi_volume_A3": 14.5, "largest_move_of_the_host_A": 0.02, "guest_Bader_charge_e": -0.27, "guest_Hirshfeld_moment_muB": 0.0, "segregation_energy_eV": 0.1}}], "lowest_form": {"segregation_energy_eV": {"r²SCAN": -0.05, "PBEsol": -0.05, "RPBE": -0.05}, "agreement": "In r²SCAN, PBEsol and RPBE the value is within 0.05 eV of zero."}, "cohesion": {"method": "The cell is parted between its two materials by 13 Å of vacuum, with a dipole correction, and relaxed. The change in the work of separation is the guest's energy on the faces less that in its lowest form at the interface (Rice and Wang's measure), so a positive one strengthens it and a negative one embrittles it. This is ideal brittle parting, with no plasticity, and it matters only as far as the guest gathers there. r²SCAN relaxed 4 of the potential's forms on the faces. The two materials stay joined at the cell's second interface.", "lab_check": "This sort missed its lab check, of the sign of a guest's effect on adhesion. With the guest in the lowest form that counted on either face, r²SCAN (in some cases r²SCAN+rVV10) had the right sign in 12 of 13 cases where it lowers a measured adhesion, and in 6 of 11 where it raises one (3 of 11 before we found values on oxides' faces unsound, and stopped counting them). With the guest kept on the wire's face those were 9 of 13 and 9 of 11. Most of the measurements are loose, and a bare face can be far more reactive than a real one.", "doubts": ["Some of these results are doubtful; see the notes after them."], "with_the_guest_on_the_face_of_the_wire": {"form": "in place of Mo, 2.3 Å beneath the outermost plane of the face of MoSi2", "r²SCAN": {"site_without_the_guest": {"neighbours": "10 Si at a mean 2.60 Å and 4 Mo at a mean 3.17 Å", "Voronoi_volume_A3": 13.2}, "guest_to_neighbours_A": {"Si": [2.59, 2.59, 2.61, 2.61, 2.61, 2.61, 2.61, 2.61, 2.63, 2.63], "Mo": [3.15, 3.15, 3.19, 3.2]}, "guest_Voronoi_volume_A3": 13.3, "largest_move_of_the_host_A": 0.01, "guest_Bader_charge_e": 0.09, "guest_Hirshfeld_moment_muB": 0.0, "change_in_work_function_eV": 0.0, "segregation_energy_eV": 0.0}, "PBEsol": {"guest_Hirshfeld_moment_muB": 0.0}, "RPBE": {"guest_Hirshfeld_moment_muB": 0.0}, "change_in_work_of_separation_eV_per_guest": {"r²SCAN": 0.05, "PBEsol": 0.06, "RPBE": 0.05}, "at_this_coverage": {"r²SCAN": {"J_m2": 0.01, "percent_of_the_clean_work": 0.3}}, "agreement": "In PBEsol it raises the work of separation of the interface. In r²SCAN and RPBE the value is within 0.05 eV of zero. They span 0.01 eV, or 17% of the largest."}, "with_the_guest_on_the_face_of_the_other_material": {"form": "1.9 Å beyond the outermost plane of the face of TiN, with one Mo site left empty on the other face", "r²SCAN": {"site_without_the_guest": {"neighbours": "8 Si at a mean 2.59 Å and 2 Mo at a mean 3.15 Å"}, "guest_to_neighbours_A": {"Ti": [2.47, 2.48, 2.59]}, "largest_move_of_the_host_A": 0.09, "guest_Bader_charge_e": -1.01, "guest_Hirshfeld_moment_muB": 1.16, "change_in_work_function_eV": -0.43, "segregation_energy_eV": 4.1}, "PBEsol": {"guest_Hirshfeld_moment_muB": 0.49}, "RPBE": {"guest_Hirshfeld_moment_muB": 0.66}, "change_in_work_of_separation_eV_per_guest": {"r²SCAN": 4.15, "PBEsol": 4.19, "RPBE": 3.76}, "at_this_coverage": {"r²SCAN": {"J_m2": 0.94, "percent_of_the_clean_work": 21.7}}, "agreement": "The methods agree on the sign. In r²SCAN, PBEsol and RPBE it raises the work of this parting, which isn't the easiest. They span 0.43 eV, or 10% of the largest."}, "notes_on_the_results": {"doubts": ["In r²SCAN, PBEsol and RPBE, on the faces, the cell without the guest is magnetic, and the guest can change its moments.", "The clean MoSi2 parts more easily within itself, so this isn't where the joint would break, and its own atoms may also gain by staying on the other face."]}}, "structure": {"about": "The lowest form at the interface, relaxed in r²SCAN, in Å, from the guest outwards. The interface is normal to z.", "cell": [[9.035, 0.0, 0.0], [4.496, 7.837, 0.0], [1.122, 0.65, 23.159]], "atoms": "W 0.00 0.00 0.00; Si 1.13 0.64 -2.21; Si -1.13 -0.66 -2.21; Si 2.20 -1.36 0.14; Si -2.23 1.32 0.11; Si -2.21 -1.38 0.14; Si 2.25 1.34 0.12; Si 0.01 2.62 -0.18; Si -0.01 -2.63 -0.20; Ti -1.53 -0.01 2.35; Ti 1.54 -0.01 2.35; Mo -1.15 1.94 -2.24; Mo 1.15 -1.96 -2.24; Ti -0.02 2.59 2.29; Ti 0.02 -2.62 2.26; N 0.00 -0.88 3.50; Si -3.40 0.64 -2.16; Si 3.40 -0.66 -2.16; Si 1.14 3.27 -2.27; Si -1.14 -3.29 -2.28; N 1.50 1.73 3.50; N -1.52 1.73 3.50; Mo 3.39 1.95 -2.21; Mo 0.00 -0.01 -4.49; Mo -3.39 -1.96 -2.21; Mo 2.24 3.90 -0.03; Mo -2.26 3.91 -0.01; Mo -4.52 -0.01 0.07; Ti 3.02 2.58 2.40; Ti 3.04 -2.59 2.36; Ti -3.01 -2.60 2.40; N -2.99 -0.89 3.56; Ti 0.00 0.86 4.67; N 3.00 -0.89 3.57; N -1.49 -3.49 3.50; N 1.52 -3.50 3.49; Si 2.28 1.30 -4.48; Si -2.27 -1.32 -4.48; Si -2.25 1.30 -4.50; Si -0.03 2.59 -4.50; Si 2.26 -1.32 -4.49; Si 0.03 -2.61 -4.49; Si -4.48 -2.65 0.12; Ti 4.52 -0.01 2.59; Si 4.48 2.67 0.15; Ti 1.52 -1.75 4.71; Ti -1.50 -1.76 4.72; Ti 2.99 0.86 4.76; Ti -3.00 0.87 4.76; Ti -1.51 3.47 4.67; Ti 1.49 3.47 4.68; N 4.52 1.75 3.56; N 1.50 -0.03 5.96; N -1.50 -0.03 5.96; Mo -4.51 -0.01 -4.48; Mo -2.25 -3.93 -4.50; N -0.01 2.60 5.92; N 0.01 -2.62 5.96; N -4.51 -3.49 3.50; Ti -4.52 -1.77 4.76; Si 4.50 2.59 -4.48; Si -4.50 -2.61 -4.48; Si -1.11 -0.65 -6.76; Si 5.64 3.26 -2.21; Si 1.11 0.64 -6.76; Si -5.64 -3.27 -2.21; Ti 6.00 2.57 2.35; Mo 1.14 -1.97 -6.74; Mo -1.13 1.95 -6.76; N -2.99 -2.62 5.96; N 3.00 -2.62 5.96; N 3.01 2.62 5.96; Ti 0.00 -0.88 7.20; Ti 4.51 3.47 4.72; N 4.52 -0.01 6.00; Ti 1.52 1.73 7.17; Ti -1.53 1.72 7.17; Si -3.39 0.64 -6.74; Si 1.12 3.26 -6.75; Si 3.41 -0.65 -6.74; Si -1.13 -3.28 -6.75; Mo 3.39 1.95 -6.75; Mo -3.38 -1.97 -6.75; Ti 3.02 -0.88 7.24; Ti -3.01 -0.88 7.26; Ti 1.52 -3.49 7.20; Ti -1.50 -3.50 7.21; N 0.00 0.84 8.36; Ti 4.51 1.72 7.26; N 1.51 -1.76 8.42; N -1.50 -1.75 8.43; N 6.01 2.61 5.96; N -3.01 0.86 8.42; N 3.01 0.86 8.42; Mo -6.76 -3.93 -4.49; Mo 0.00 0.00 -9.03; Ti -4.50 -3.48 7.16; N 1.51 3.48 8.36; N -1.53 3.48 8.36; Si 0.04 -2.61 -8.96; Si 2.25 -1.33 -8.97; Si 2.26 1.30 -9.03; Si 5.66 3.26 -6.76; Si -2.26 -1.31 -9.03; Si -5.65 -3.29 -6.76; Si -2.25 1.30 -9.08; Si -0.01 2.60 -9.08; Ti 1.49 0.01 9.53; Ti -0.01 2.60 9.33; Ti -1.49 0.02 9.57; N -4.51 -1.76 8.42; Ti 0.00 -2.63 9.66; Mo -4.50 0.00 -9.00; Mo -2.26 -3.94 -8.99; N 4.51 3.47 8.43; Ti 3.03 -2.64 9.53; Ti 2.97 2.60 9.57; Ti -3.02 -2.65 9.57; Si 4.51 2.60 -9.03; Si -4.50 -2.62 -9.03; Ti 4.53 0.00 9.63; Si 1.14 0.60 -11.35; Mo 1.15 -1.96 -11.21; Si -1.09 -0.73 -11.38; Mo -1.13 1.95 -11.31; Si -1.10 -3.26 -11.03; Si 3.38 -0.67 -11.05; Ti 6.05 2.60 9.57; Si -3.42 0.62 -11.34; Mo 3.39 1.94 -11.23; Mo -3.38 -1.96 -11.23; Si 1.19 3.30 -11.37; Mo -6.76 -3.93 -9.03; Si -5.66 -3.25 -11.35; Si 5.60 3.32 -11.38"}, "run_times": ["relaxations with the learned potential PET-MAD, which propose the guest's sites, 3 runs (81 to 135 atoms): 53 to 109 s each on 16 vCPUs (AMD EPYC, Intel Xeon).", "r²SCAN relaxation, 11 runs (81 to 135 atoms): 30 to 421 s each on 8 vCPUs (AMD EPYC, Intel Xeon).", "r²SCAN single point, with a search for lower electronic states, in the DFT code, 4 runs (81 atoms): 231 to 360 s each on 8 vCPUs (AMD EPYC).", "PBEsol stresses of the perfect crystal, for its lattice, in the DFT code (3 atoms): 20 s on 16 vCPUs (AMD EPYC).", "PBEsol single point, with a search for lower electronic states, in the DFT code, 4 runs (81 atoms): 118 to 211 s each on 8 vCPUs (AMD EPYC, Intel Xeon 6975P-C).", "RPBE stresses of the perfect crystal, for its lattice, in the DFT code (3 atoms): 19 s on 16 vCPUs (AMD EPYC).", "RPBE single point, with a search for lower electronic states, in the DFT code, 4 runs (81 atoms): 134 to 227 s each on 8 vCPUs (AMD EPYC, AMD EPYC 9755, Intel Xeon).", "r²SCAN single point, with a search for lower electronic states, in the DFT code, 2 runs (135 atoms): 37 to 137 s each on one H200.", "r²SCAN single point, with a search for lower electronic states, in the DFT code, 6 runs (135 atoms): 364 to 816 s each on 16 vCPUs (AMD EPYC, AMD EPYC 9755, Intel Xeon).", "PBEsol single point, with a search for lower electronic states, in the DFT code (135 atoms): 378 s on 16 vCPUs (AMD EPYC 9755).", "PBEsol single point, with a search for lower electronic states, in the DFT code, 2 runs (135 atoms): 19 to 51 s each on one H200.", "RPBE single point, with a search for lower electronic states, in the DFT code (135 atoms): 213 s on 16 vCPUs (AMD EPYC).", "RPBE single point, with a search for lower electronic states, in the DFT code, 7 runs (135 to 432 atoms): 21 to 57 s each on one H100.", "r²SCAN relaxation (135 atoms): 44 s on one H200.", "r²SCAN relaxation, 6 runs (135 to 432 atoms): 14 to 38 s each on one H100.", "r²SCAN single point, with a search for lower electronic states, in the DFT code, 5 runs (135 to 432 atoms): 63 to 156 s each on one H100.", "PBEsol single point, with a search for lower electronic states, in the DFT code, 5 runs (135 to 432 atoms): 28 to 54 s each on one H100.", "rev-vdW-DF2 stresses of the perfect crystal, for its lattice, in the DFT code (3 atoms): 36 s on 16 vCPUs (Intel Xeon).", "rev-vdW-DF2 single point, with a search for lower electronic states, in the DFT code, 2 runs (81 atoms): 184 to 227 s each on 8 vCPUs (AMD EPYC, Intel Xeon).", "rev-vdW-DF2 single point, with a search for lower electronic states, in the DFT code, 2 runs (432 atoms): 32 to 33 s each on one H100."]}